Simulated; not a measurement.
{"material": "YPb₃ on AlGaN₂(10-10)", "family": "contacts to nitride semiconductors", "design": {"semiconductor": "AlGaN2", "face": "(10-10)", "contact": "YPb3"}, "name": "YPb₃ on AlGaN₂(10-10)", "semiconductor": "AlGaN2", "semiconductor_face": "(10-10)", "contact": "YPb3", "contact_structure": "relaxed from COD 1522335", "contact_space_group": "Pm-3m", "spin": "none, so any magnetic order is left out", "terminating_element": null, "segregated_element": null, "method": "Periodic cells of alternating semiconductor and contact, each with two interfaces and its own orientation of the contact, which takes the strain. The learned potential PET-MAD chose each cell's endings and arrangement. Our DFT code then relaxed all but the semiconductor's middle in r²SCAN (PAW, 480 eV). A barrier joins r²SCAN's Fermi level to the bulk's HSE06 band edges through the electrostatic potential in that middle, with spin–orbit coupling in the valence edge. It is the named face's, and the interface energy is the mean of that face's and the opposite one's. The interface energy is against the bulk semiconductor and the strained contact, whose strain energy is the learned potential's, at the chemical potentials given, which are in the middle of any range that is left free, and against the pure element for any added atoms. That with no reservoir has each cell at the potentials that favour it least, of those that the two crystals allow with the difference between the two mixed elements held as given. A relaxation has settled once its forces are under 0.12 eV/Å and the next step promises under 0.03 eV, or once they are under 0.35 eV/Å and two steps have gained under 0.03 eV.", "check_against_measurements": {"summary": "This method failed its comparison with measurements on such contacts. Against published electron barriers of 13 contacts on GaN and AlN, it was 1.16 eV off (root mean square), though studies of n-type and p-type layers differ by more than that among themselves. Within one study, the difference between two contacts was 1.00 eV off, which is worse than the 0.42 eV of predicting none. AlGaN₂, BN, most compounds and interface energies are unchecked. That comparison came before the search was made to favour stoichiometric faces, and a rerun of most of its cases was still worse than predicting none. The calculated gaps of GaN and AlN are 3.15 and 5.61 eV, against a measured 3.43 (Liu et al., MRS Proceedings) and 6.02 (Physical Review B 82, 075208, 2010). So these values are this method's, and aren't known to be a real contact's.", "properties": {}}, "notes": ["with one cell, the barrier is that of the arrangement found, and another search could give a different one", "this face is nonpolar, but the ordered crystal's two sides differ, so the barrier is one side's, and is rough, as the potential's slope in the semiconductor's middle is followed in a straight line to the face", "every interface is clean and at 0 K; the search lets the outer 3 to 4 Å of each crystal mix, which for a reactive metal can take up most or all of the contact, as that may be only 11 Å thick", "the search is short and can miss the lowest arrangement, and the barriers have no image lowering or band bending", "the k-mesh is shifted to leave out the zone's centre, so states at a band's very edge aren't sampled; a negative barrier means that the Fermi level lies in the band, and its size is rough", "VASP supplied the band edges' small steps from the k-mesh to the true extrema, and the spin–orbit shift", "the two mixed elements' chemical potentials differ as the energies of formation of AlN and GaN do, or as nearly as the contact allows", "in choosing the cells, any more or less N than a stoichiometric face has was priced at whichever end of the semiconductor's range of chemical potentials favours it least", "AlGaN₂ is an ordered crystal, which stands for the alloy with equal parts"], "electron_barrier_eV": 1.99, "hole_barrier_eV": 2.2, "hse06_band_gap_eV": 4.18, "interface_energy_J_per_m2": 0.43, "interface_energy_with_no_reservoir_J_per_m2": 1.03, "values_are": "means over the cells", "cells_without_a_result": 0, "barrier_standard_error_eV": 0.27, "barrier_standard_error_is": "from the 0.27 eV by which such a contact's cells usually scatter", "chemical_potentials_against_the_elements_eV": {"Al": -2.6, "Ga": -0.65, "N": -0.65, "Y": -0.75, "Pb": -0.25}, "cells": [{"contact_face": "(100)", "contact_strains_percent": [4.9, -2.9], "area_angstrom2": 48.1, "formula": "Al27Ga29N57Pb18Y10", "electron_barrier_eV": 1.99, "hole_barrier_eV": 2.2, "interface_energy_J_per_m2": 0.43, "rough_electron_barrier_at_the_opposite_face_eV": 0.95, "k_mesh": [6, 4, 1], "largest_force_eV_per_angstrom": 0.066, "relaxation_settled": true, "thickest_mixed_layer_angstrom": 0.4, "contact_atoms": 28, "contact_atoms_over_3.6_angstrom_from_the_semiconductors": 19, "structure_from_the_learned_potential": {"lattice_angstrom": [[0.0, 5.098, 0.0], [-9.436, 0.0, 0.0], [0.014, -0.691, 43.127]], "species": ["Pb", "Pb", "Pb", "Pb", "Pb", "Pb", "Y", "Y", "Ga", "Ga", "N", "Ga", "N", "N", "Y", "Al", "N", "N", "N", "Al", "Al", "N", "N", "N", "Ga", "Ga", "Ga", "Al", "N", "N", "Al", "Al", "N", "N", "N", "N", "Ga", "Ga", "Ga", "Al", "N", "Al", "N", "Al", "N", "Ga", "N", "Ga", "N", "Ga", "N", "Al", "N", "Al", "N", "Al", "N", "Ga", "N", "Ga", "N", "Ga", "N", "Al", "N", "Al", "N", "Al", "N", "Ga", "N", "Ga", "N", "Ga", "N", "Al", "N", "Al", "N", "Al", "N", "Ga", "N", "Ga", "N", "Ga", "N", "Al", "N", "Al", "N", "Al", "N", "Ga", "N", "Ga", "N", "Ga", "N", "Al", "Al", "Al", "N", "N", "N", "Ga", "N", "N", "N", "Ga", "Ga", "N", "Al", "Al", "Al", "N", "N", "N", "N", "Ga", "Ga", "N", "Y", "Y", "Y", "Pb", "Pb", "Pb", "Pb", "Y", "Pb", "Y", "Pb", "Pb", "Pb", "Pb", "Pb", "Y", "Pb", "Y", "Pb"], "cartesian_positions_angstrom": [[-3.152, 1.014, -18.127], [-0.726, 3.492, -18.08], [-5.566, 3.496, -18.073], [-7.869, 0.965, -17.828], [-3.14, 3.542, -16.004], [-7.868, 3.354, -15.622], [-4.88, 0.93, -14.73], [-1.405, 0.932, -14.73], [-5.712, 3.414, -13.412], [-0.577, 3.413, -13.41], [-3.144, 0.776, -13.259], [-3.143, 2.728, -13.168], [-0.126, 0.175, -13.13], [-6.163, 0.176, -13.131], [-7.863, 1.544, -13.002], [-3.144, 0.083, -11.453], [-6.312, 3.101, -11.403], [-9.416, 3.1, -11.404], [-3.146, 3.274, -11.329], [-6.211, 4.988, -11.268], [-0.077, 4.986, -11.267], [-7.863, 0.559, -10.524], [-1.603, 0.561, -10.432], [-4.687, 0.562, -10.432], [-1.575, 2.507, -10.45], [-4.717, 2.508, -10.45], [-7.864, 2.552, -10.354], [-1.594, 5.09, -8.612], [-1.57, 3.197, -8.648], [-4.722, 3.198, -8.648], [-4.696, 5.09, -8.612], [-7.863, 5.109, -8.611], [-7.864, 3.218, -8.604], [-0.002, 0.578, -7.738], [-6.289, 0.578, -7.738], [-3.145, 0.576, -7.709], [-3.146, 2.54, -7.717], [-0.019, 2.541, -7.7], [-6.272, 2.541, -7.7], [-6.29, 0.009, -5.893], [-6.291, 3.213, -5.91], [-3.145, 0.006, -5.887], [-3.146, 3.21, -5.915], [-9.436, 0.008, -5.893], [-9.437, 3.213, -5.91], [-7.864, 2.55, -4.994], [-7.864, 0.584, -4.994], [-4.718, 2.55, -4.994], [-4.718, 0.584, -4.994], [-1.573, 2.55, -4.994], [-1.573, 0.584, -4.994], [-4.718, 0.012, -3.178], [-4.718, 3.217, -3.178], [-1.573, 0.012, -3.178], [-1.573, 3.217, -3.178], [-7.864, 0.012, -3.178], [-7.864, 3.217, -3.178], [-6.291, 2.55, -2.27], [-6.291, 0.584, -2.27], [-3.145, 2.55, -2.27], [-3.145, 0.584, -2.27], [-9.436, 2.55, -2.27], [-9.436, 0.584, -2.27], [-3.145, 0.012, -0.454], [-3.145, 3.217, -0.454], [-9.436, 0.012, -0.454], [-9.436, 3.217, -0.454], [-6.291, 0.012, -0.454], [-6.291, 3.217, -0.454], [-4.718, 2.55, 0.454], [-4.718, 0.584, 0.454], [-1.573, 2.55, 0.454], [-1.573, 0.584, 0.454], [-7.864, 2.55, 0.454], [-7.864, 0.584, 0.454], [-1.573, 0.012, 2.27], [-1.573, 3.217, 2.27], [-7.864, 0.012, 2.27], [-7.864, 3.217, 2.27], [-4.718, 0.012, 2.27], [-4.718, 3.217, 2.27], [-3.145, 2.55, 3.178], [-3.145, 0.584, 3.178], [-9.436, 2.55, 3.178], [-9.436, 0.584, 3.178], [-6.291, 2.55, 3.178], [-6.291, 0.584, 3.178], [-9.436, 0.012, 4.994], [-9.436, 3.217, 4.994], [-6.291, 0.012, 4.994], [-6.291, 3.217, 4.994], [-3.145, 0.012, 4.994], [-3.145, 3.217, 4.994], [-1.569, 2.551, 5.891], [-1.572, 0.587, 5.905], [-7.863, 2.555, 5.902], [-7.864, 0.589, 5.904], [-4.722, 2.551, 5.891], [-4.72, 0.587, 5.906], [-7.862, 5.114, 7.706], [-1.563, 5.11, 7.71], [-4.727, 5.11, 7.711], [-1.558, 3.216, 7.717], [-4.733, 3.216, 7.717], [-7.863, 3.219, 7.74], [-3.145, 2.544, 8.564], [-3.146, 0.585, 8.612], [-9.426, 0.59, 8.625], [-6.302, 0.59, 8.629], [-9.428, 2.55, 8.642], [-6.297, 2.551, 8.644], [-3.144, 3.222, 10.39], [-3.144, 5.112, 10.412], [-9.384, 5.121, 10.426], [-6.342, 5.124, 10.433], [-0.036, 3.227, 10.479], [-6.252, 3.229, 10.482], [-1.558, 0.594, 11.295], [-4.732, 0.596, 11.299], [-1.61, 2.549, 11.296], [-4.677, 2.555, 11.303], [-7.868, 0.471, 11.462], [-7.862, 2.711, 11.916], [-1.147, 0.309, 13.438], [-5.106, 0.312, 13.448], [-3.134, 2.913, 13.792], [-7.848, 0.221, 15.352], [-5.758, 2.792, 15.531], [-0.506, 2.791, 15.526], [-0.738, 0.218, 17.858], [-3.132, 2.762, 17.556], [-5.532, 0.222, 17.859], [-7.851, 2.761, 17.972], [-3.137, 0.23, 20.168], [-0.881, 2.761, 20.202], [-7.853, 0.221, 20.208], [-5.387, 2.76, 20.206], [-0.736, 0.188, 22.513], [-3.131, 2.77, 22.684], [-5.532, 0.189, 22.516], [-7.847, 2.714, 22.607]]}, "structure_relaxed_in_r2scan": {"lattice_angstrom": [[0.0, 5.098, 0.0], [-9.436, 0.0, 0.0], [0.012, -0.669, 43.302]], "species": ["Pb", "Pb", "Pb", "Pb", "Pb", "Pb", "Y", "Y", "Ga", "Ga", "N", "Ga", "N", "N", "Y", "Al", "N", "N", "N", "Al", "Al", "N", "N", "N", "Ga", "Ga", "Ga", "Al", "N", "N", "Al", "Al", "N", "N", "N", "N", "Ga", "Ga", "Ga", "Al", "N", "Al", "N", "Al", "N", "Ga", "N", "Ga", "N", "Ga", "N", "Al", "N", "Al", "N", "Al", "N", "Ga", "N", "Ga", "N", "Ga", "N", "Al", "N", "Al", "N", "Al", "N", "Ga", "N", "Ga", "N", "Ga", "N", "Al", "N", "Al", "N", "Al", "N", "Ga", "N", "Ga", "N", "Ga", "N", "Al", "N", "Al", "N", "Al", "N", "Ga", "N", "Ga", "N", "Ga", "N", "Al", "Al", "Al", "N", "N", "N", "Ga", "N", "N", "N", "Ga", "Ga", "N", "Al", "Al", "Al", "N", "N", "N", "N", "Ga", "Ga", "N", "Y", "Y", "Y", "Pb", "Pb", "Pb", "Pb", "Y", "Pb", "Y", "Pb", "Pb", "Pb", "Pb", "Pb", "Y", "Pb", "Y", "Pb"], "cartesian_positions_angstrom": [[-3.146, 0.994, -18.281], [-0.744, 3.444, -18.234], [-5.547, 3.444, -18.234], [-7.864, 0.948, -17.897], [-3.146, 3.538, -16.127], [-7.864, 3.352, -15.755], [-4.855, 0.945, -14.696], [-1.436, 0.945, -14.696], [-5.75, 3.429, -13.438], [-0.541, 3.429, -13.438], [-3.145, 0.82, -13.224], [-3.146, 2.794, -13.168], [-0.129, 0.197, -13.12], [-6.162, 0.197, -13.12], [-7.864, 1.55, -13.059], [-3.145, 0.099, -11.445], [-6.311, 3.122, -11.383], [-9.416, 3.122, -11.383], [-3.145, 3.294, -11.304], [-6.217, 5.005, -11.273], [-0.074, 5.005, -11.273], [-7.864, 0.574, -10.502], [-1.601, 0.581, -10.418], [-4.69, 0.581, -10.418], [-1.572, 2.527, -10.461], [-4.719, 2.527, -10.461], [-7.864, 2.564, -10.371], [-1.595, 5.1, -8.618], [-1.57, 3.206, -8.634], [-4.721, 3.206, -8.634], [-4.696, 5.1, -8.618], [-7.864, 5.117, -8.623], [-7.864, 3.223, -8.6], [-0.001, 0.585, -7.728], [-6.29, 0.585, -7.728], [-3.145, 0.584, -7.7], [-3.145, 2.546, -7.722], [-0.017, 2.547, -7.707], [-6.274, 2.547, -7.707], [-6.291, 0.01, -5.899], [-6.291, 3.213, -5.903], [-3.145, 0.007, -5.891], [-3.145, 3.211, -5.907], [-9.436, 0.01, -5.899], [-9.436, 3.213, -5.903], [-7.864, 2.55, -4.994], [-7.864, 0.584, -4.994], [-4.718, 2.55, -4.994], [-4.718, 0.584, -4.994], [-1.573, 2.55, -4.994], [-1.573, 0.584, -4.994], [-4.718, 0.012, -3.178], [-4.718, 3.217, -3.178], [-1.573, 0.012, -3.178], [-1.573, 3.217, -3.178], [-7.864, 0.012, -3.178], [-7.864, 3.217, -3.178], [-6.291, 2.55, -2.27], [-6.291, 0.584, -2.27], [-3.145, 2.55, -2.27], [-3.145, 0.584, -2.27], [-9.436, 2.55, -2.27], [-9.436, 0.584, -2.27], [-3.145, 0.012, -0.454], [-3.145, 3.217, -0.454], [-9.436, 0.012, -0.454], [-9.436, 3.217, -0.454], [-6.291, 0.012, -0.454], [-6.291, 3.217, -0.454], [-4.718, 2.55, 0.454], [-4.718, 0.584, 0.454], [-1.573, 2.55, 0.454], [-1.573, 0.584, 0.454], [-7.864, 2.55, 0.454], [-7.864, 0.584, 0.454], [-1.573, 0.012, 2.27], [-1.573, 3.217, 2.27], [-7.864, 0.012, 2.27], [-7.864, 3.217, 2.27], [-4.718, 0.012, 2.27], [-4.718, 3.217, 2.27], [-3.145, 2.55, 3.178], [-3.145, 0.584, 3.178], [-9.436, 2.55, 3.178], [-9.436, 0.584, 3.178], [-6.291, 2.55, 3.178], [-6.291, 0.584, 3.178], [-9.436, 0.012, 4.994], [-9.436, 3.217, 4.994], [-6.291, 0.012, 4.994], [-6.291, 3.217, 4.994], [-3.145, 0.012, 4.994], [-3.145, 3.217, 4.994], [-1.57, 2.55, 5.9], [-1.572, 0.588, 5.894], [-7.863, 2.553, 5.91], [-7.863, 0.591, 5.892], [-4.721, 2.55, 5.9], [-4.719, 0.588, 5.895], [-7.863, 5.117, 7.707], [-1.568, 5.111, 7.714], [-4.723, 5.111, 7.714], [-1.563, 3.217, 7.709], [-4.728, 3.217, 7.71], [-7.863, 3.223, 7.73], [-3.146, 2.548, 8.587], [-3.146, 0.591, 8.606], [-9.428, 0.596, 8.605], [-6.299, 0.597, 8.608], [-9.432, 2.553, 8.645], [-6.295, 2.554, 8.647], [-3.145, 3.232, 10.394], [-3.145, 5.124, 10.43], [-9.395, 5.132, 10.422], [-6.333, 5.132, 10.426], [-0.036, 3.238, 10.454], [-6.252, 3.239, 10.456], [-1.553, 0.606, 11.283], [-4.737, 0.607, 11.287], [-1.602, 2.567, 11.323], [-4.687, 2.568, 11.327], [-7.866, 0.499, 11.42], [-7.863, 2.717, 11.886], [-1.178, 0.338, 13.451], [-5.09, 0.339, 13.458], [-3.135, 2.932, 13.75], [-7.852, 0.233, 15.41], [-5.675, 2.816, 15.589], [-0.589, 2.816, 15.581], [-0.738, 0.231, 17.946], [-3.132, 2.769, 17.769], [-5.528, 0.232, 17.948], [-7.852, 2.762, 17.969], [-3.133, 0.209, 20.232], [-0.853, 2.749, 20.263], [-7.852, 0.177, 20.226], [-5.413, 2.75, 20.262], [-0.665, 0.183, 22.519], [-3.134, 2.775, 22.652], [-5.602, 0.184, 22.52], [-7.852, 2.718, 22.679]]}}], "notes_on_the_results": {"notes": ["the search could add or remove atoms at the chemical potentials given, as if from a reservoir, and the interface energy includes what that gained; had the two crystals been their only source, with pure elements left over or the alloy's proportions shifted, the same cells would give 1.03 J/m², or less if those elements reacted in turn"]}, "run_times": ["structure search with the learned potential PET-MAD (141 atoms): 348 s on 16 vCPUs (Intel Xeon).", "r²SCAN relaxation in our DFT code (141 atoms): 390 s on 16 vCPUs (Intel Xeon).", "r²SCAN single point in our DFT code (141 atoms): 1,274 s on 16 vCPUs (Intel Xeon)."]}